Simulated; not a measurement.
{"formula": "In7Sn4Bi", "space_group": "C2/m", "property": "plasma frequency and Fermi velocity", "method": {"name": "r²SCAN", "program": "The DFT code and BoltzTraP2 26.3.1", "known_error": "In our tests on 28 metals, its plasma frequencies missed the measured ones by 13% in the median and were mostly too high, most of all in the magnets Fe and FeSn, at 1.7 and 2.6 times the measured."}, "notes": ["BoltzTraP2 interpolated the bands from 10423 irreducible k-points. The sums over the Fermi surface are at 300 K, without spin–orbit coupling. The plasma frequency is Drude's, unscreened. All electrons are taken to have one mean free path λ, which isn't calculated. Correlations that make electrons heavier are left out.", "The remaining notes are on the crystal's structure and ground state.", "r²SCAN puts grey tin, the reference for Sn, about 0.1 eV per atom too far below white tin, the metal (against the real difference in Mehl et al., arXiv:2010.07168). So a metal's formation energy can be about 0.1 eV too high for each Sn atom, as our fit to measured intermetallics also finds, with a wide scatter. That changes its energy above the hull only where elemental Sn is a competing phase."], "values": {"plasma_frequency_eV": 6.83, "rms_fermi_velocity_1e5_m_per_s": 10.1, "resistivity_times_mean_free_path_1e-16_ohm_m2": 11.4, "lowest_plasma_frequency_eV": 6.06, "highest_plasma_frequency_eV": 7.89, "resistivity_times_mean_free_path_along_best_axis_1e-16_ohm_m2": 8.61, "resistivity_times_mean_free_path_along_worst_axis_1e-16_ohm_m2": 14.3}, "structure": {"cell": {"a": 12.858, "b": 6.064, "c": 9.718, "beta": 119.35}, "sites": [["In", "2a", 0, 0, 0], ["In", "4i", 0.2453, 0, 0.997], ["In", "4i", 0.246, 0, 0.6583], ["In", "4i", 0.4969, 0, 0.6612], ["Sn", "4i", 0.0036, 0, 0.67], ["Sn", "4i", 0.2479, 0, 0.3299], ["Bi", "2b", 0, 0.5, 0]], "relaxed_in": "r²SCAN", "starting_structure": "a calculated one from the Alexandria database"}, "ground_state": {"method": "r²SCAN", "program": "dft", "energy_above_hull_meV_per_atom": 63, "magnetic_order": "none"}, "notes_on_the_results": {"notes": ["The plasma frequency is 7.89 eV along b, 6.39 at 4° from c and 6.06 at 4° from the normal to the bc plane, with a root mean square of 6.83. On their own k-mesh, these sums have 0.48 states per eV and atom at the Fermi level.", "The resistivity times λ is 8.61 × 10⁻¹⁶ Ω m² along b, 13.0 at 16° from c and 14.3 at 16° from the normal to the bc plane, with a harmonic mean of 11.4."]}, "run_times": {"this_property": ["r²SCAN single point with band energies, 18 runs (12 atoms, 160 k-points): from 14 s (bands at 69 k-points) to 4.3 min (bands at 1,737 k-points) on 16 vCPUs, summing to 20 min.", "BoltzTraP2, band interpolation and Boltzmann transport, 4 runs (12 atoms): from 8 s (8 bands, 69 irreducible k-points) to 24 s (10 bands, 1,256 irreducible k-points) on 4 vCPUs (AMD EPYC), summing to 62 s.", "BoltzTraP2, band interpolation and Boltzmann transport, 2 runs (12 atoms, 10 bands): 74 s (3,885 irreducible k-points) and 5.1 min (10,423 irreducible k-points) on 32 vCPUs (AMD EPYC).", "Together these used 8.7 vCPU-hours."]}}